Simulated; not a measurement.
{"material": "amorphous Ga₀.₅Zr₀.₅O₁.₅N₀.₁₇ on GaN", "family": "amorphous insulators on GaN and silicon carbide", "design": {"channel": "GaN", "host": "Zr", "guest": "Ga", "share": 0.5, "nitrogen": 0.1}, "what": "one periodic stack of amorphous Ga₀.₅Zr₀.₅O₁.₅N₀.₁₇ and GaN(0001), with two interfaces", "formula": "Ga142Zr22H18N128O74", "method": "Quenched from the melt with the learned potential PET-MAD, and partly relaxed in r²SCAN with the channel's inner planes held. The barriers use this stack's line-up, HSE06 edges for the channel, and dielectric-dependent PBE0 edges for the vibrating glass. The channel is two mirrored halves, whose backs are capped with hydrogen and face each other across a gap.", "check_against_measurements": {"summary": "Barriers for holes were compared with 18 photoemission values from three groups, mostly of simple oxides on GaN. A change of insulator within one group's values was 0.63 eV off, against 1.03 eV for predicting no change, but among the metal oxides alone it was hardly better than predicting no change. Barriers for electrons failed the same check (1.6 eV off, no better than no change), and oxynitrides, the interface's own dipole and the other properties are unchecked.", "properties": {"barrier for holes": {"bar": "missed, with an error in a change of 0.63 eV, where 0.5 was allowed and predicting no change gives 1.03", "least_change_taken_as_resolved": "0.65 eV"}}, "failed": {"barrier for electrons": "an error in a change of 1.63 eV, against a bar of 0.50 and 1.60 for predicting no change"}}, "known_limit": "Against 12 measured cases on GaN and SiC, ten of this method's conduction edges were within about 0.8 eV, as often high as low. MgO's was about 3 eV too low, and that of an oxide of Al and Ti 1.5 eV too high. So a change in the barrier for electrons between insulators was no better than predicting none.", "caveats": ["By our own rule, a cell is partly crystallised if its cations' strongest Bragg peak is over half a perfect crystal's. Glassy ones have 0.15 to 0.4 of it, and some lie between.", "The hybrid's gaps of these glasses can miss those of real films by about 2 eV either way. Silica's is 9.9 eV against a measured 8.9 (Afanas'ev and Stesmans, 2000), and MgO's barriers on GaN are 2.3 eV for holes and 0.1 for electrons, against a measured 1.2 and 2.8 (Supardan and colleagues, 2019)."], "against_photoemission": "This very pair wasn't compared. In the check's Ga₂O₃ on GaN, the insulator's conduction edge over the channel's valence edge is 0.38 eV below one group's measured value, and the barrier for holes is within 0.1 eV of one group's measured value. In the check's ZrO₂ on GaN, the insulator's conduction edge over the channel's valence edge is 0.32 eV below one group's measured value, and the barrier for holes is 0.75 eV above one group's measured value. Nitrogen moves the valence edge, and this design may miss by another amount.", "quench_ps": 13.8, "partly_crystallised": false, "strongest_bragg_peak_of_the_cations": 0.258, "barriers_ev": {"electrons": 1.147, "holes": 0.837}, "r2scan_gap_at_one_k_point_ev": 2.086, "largest_force_left_ev_angstrom": 0.061, "structure_from_learned_potential": {"lattice_angstrom": [[9.567, 5.524, 0.0], [-9.567, 5.524, 0.0], [0.0, 0.0, 46.678]], "sites_fractional": [["Ga", 1.0, 0.4975, 0.6013], ["Ga", 0.1668, 0.834, 0.5999], ["Ga", 0.9983, 0.0025, 0.5984], ["Ga", 0.1667, 0.3344, 0.5997], ["Ga", 0.3314, 0.6637, 0.6026], ["Ga", 0.3344, 0.1681, 0.6008], ["Ga", 0.4974, 0.4938, 0.6007], ["Ga", 0.6673, 0.8294, 0.6042], ["Ga", 0.4988, 0.999, 0.602], ["Ga", 0.6666, 0.3324, 0.602], ["Ga", 0.8341, 0.6651, 0.599], ["Ga", 0.8321, 0.1637, 0.6018], ["N", 0.1669, 0.6664, 0.5881], ["N", 0.3349, 0.0004, 0.5876], ["N", 0.1682, 0.1678, 0.5867], ["N", 0.333, 0.5002, 0.5868], ["N", 0.4994, 0.8317, 0.5891], ["N", 0.501, 0.3311, 0.5868], ["N", 0.6653, 0.6643, 0.5881], ["N", 0.828, 0.9959, 0.587], ["N", 0.6656, 0.1638, 0.5883], ["N", 0.8348, 0.4988, 0.5868], ["N", 0.0006, 0.8347, 0.5866], ["N", 0.9967, 0.3302, 0.5872], ["Ga", 0.167, 0.6663, 0.5458], ["Ga", 0.3343, 0.0005, 0.5456], ["Ga", 0.1674, 0.1672, 0.5451], ["Ga", 0.3335, 0.5005, 0.5454], ["Ga", 0.5002, 0.833, 0.5466], ["Ga", 0.5006, 0.3333, 0.5454], ["Ga", 0.6661, 0.6669, 0.5459], ["Ga", 0.8315, 0.9991, 0.5455], ["Ga", 0.6666, 0.1663, 0.5461], ["Ga", 0.8334, 0.4993, 0.5454], ["Ga", 0.0001, 0.8334, 0.5449], ["Ga", 0.999, 0.3325, 0.5455], ["N", 0.0, 0.5, 0.5317], ["N", 0.1667, 0.8333, 0.5317], ["N", 0.0, 0.0, 0.5317], ["N", 0.1667, 0.3333, 0.5317], ["N", 0.3333, 0.6667, 0.5317], ["N", 0.3333, 0.1667, 0.5317], ["N", 0.5, 0.5, 0.5317], ["N", 0.6667, 0.8333, 0.5317], ["N", 0.5, 0.0, 0.5317], ["N", 0.6667, 0.3333, 0.5317], ["N", 0.8333, 0.6667, 0.5317], ["N", 0.8333, 0.1667, 0.5317], ["Ga", 0.0, 0.5, 0.4898], ["Ga", 0.1667, 0.8333, 0.4898], ["Ga", 0.0, 0.0, 0.4898], ["Ga", 0.1667, 0.3333, 0.4898], ["Ga", 0.3333, 0.6667, 0.4898], ["Ga", 0.3333, 0.1667, 0.4898], ["Ga", 0.5, 0.5, 0.4898], ["Ga", 0.6667, 0.8333, 0.4898], ["Ga", 0.5, 0.0, 0.4898], ["Ga", 0.6667, 0.3333, 0.4898], ["Ga", 0.8333, 0.6667, 0.4898], ["Ga", 0.8333, 0.1667, 0.4898], ["N", 0.1667, 0.6667, 0.4761], ["N", 0.3333, 1.0, 0.4761], ["N", 0.1667, 0.1667, 0.4761], ["N", 0.3333, 0.5, 0.4761], ["N", 0.5, 0.8333, 0.4761], ["N", 0.5, 0.3333, 0.4761], ["N", 0.6667, 0.6667, 0.4761], ["N", 0.8333, 1.0, 0.4761], ["N", 0.6667, 0.1667, 0.4761], ["N", 0.8333, 0.5, 0.4761], ["N", 0.0, 0.8333, 0.4761], ["N", 1.0, 0.3333, 0.4761], ["Ga", 0.1667, 0.6667, 0.4342], ["Ga", 0.3333, 1.0, 0.4342], ["Ga", 0.1667, 0.1667, 0.4342], ["Ga", 0.3333, 0.5, 0.4342], ["Ga", 0.5, 0.8333, 0.4342], ["Ga", 0.5, 0.3333, 0.4342], ["Ga", 0.6667, 0.6667, 0.4342], ["Ga", 0.8333, 1.0, 0.4342], ["Ga", 0.6667, 0.1667, 0.4342], ["Ga", 0.8333, 0.5, 0.4342], ["Ga", 0.0, 0.8333, 0.4342], ["Ga", 1.0, 0.3333, 0.4342], ["N", 0.0, 0.5, 0.4205], ["N", 0.1667, 0.8333, 0.4205], ["N", 0.0, 0.0, 0.4205], ["N", 0.1667, 0.3333, 0.4205], ["N", 0.3333, 0.6667, 0.4205], ["N", 0.3333, 0.1667, 0.4205], ["N", 0.5, 0.5, 0.4205], ["N", 0.6667, 0.8333, 0.4205], ["N", 0.5, 0.0, 0.4205], ["N", 0.6667, 0.3333, 0.4205], ["N", 0.8333, 0.6667, 0.4205], ["N", 0.8333, 0.1667, 0.4205], ["Ga", 0.0, 0.5, 0.3785], ["Ga", 0.1667, 0.8333, 0.3785], ["Ga", 0.0, 0.0, 0.3785], ["Ga", 0.1667, 0.3333, 0.3785], ["Ga", 0.3333, 0.6667, 0.3785], ["Ga", 0.3333, 0.1667, 0.3785], ["Ga", 0.5, 0.5, 0.3785], ["Ga", 0.6667, 0.8333, 0.3785], ["Ga", 0.5, 0.0, 0.3785], ["Ga", 0.6667, 0.3333, 0.3785], ["Ga", 0.8333, 0.6667, 0.3785], ["Ga", 0.8333, 0.1667, 0.3785], ["N", 0.1667, 0.6667, 0.3648], ["N", 0.3333, 1.0, 0.3648], ["N", 0.1667, 0.1667, 0.3648], ["N", 0.3333, 0.5, 0.3648], ["N", 0.5, 0.8333, 0.3648], ["N", 0.5, 0.3333, 0.3648], ["N", 0.6667, 0.6667, 0.3648], ["N", 0.8333, 1.0, 0.3648], ["N", 0.6667, 0.1667, 0.3648], ["N", 0.8333, 0.5, 0.3648], ["N", 0.0, 0.8333, 0.3648], ["N", 1.0, 0.3333, 0.3648], ["H", 0.3333, 1.0, 0.343], ["H", 0.1667, 0.1667, 0.343], ["H", 0.3333, 0.5, 0.343], ["H", 0.5, 0.8333, 0.343], ["H", 0.6667, 0.6667, 0.343], ["H", 0.6667, 0.1667, 0.343], ["H", 0.8333, 0.5, 0.343], ["H", 0.0, 0.8333, 0.343], ["H", 1.0, 0.3333, 0.343], ["Ga", 0.0006, 0.5027, 1.0], ["Ga", 0.1691, 0.8383, 0.9997], ["Ga", 0.9987, 0.0036, 0.0009], ["Ga", 0.1627, 0.3344, 0.9986], ["Ga", 0.3327, 0.67, 0.0002], ["Ga", 0.3329, 0.1672, 0.9995], ["Ga", 0.5007, 0.5052, 0.0017], ["Ga", 0.6694, 0.835, 0.0001], ["Ga", 0.5029, 0.0056, 0.0021], ["Ga", 0.6723, 0.3376, 0.0009], ["Ga", 0.8356, 0.6678, 0.0015], ["Ga", 0.8309, 0.1691, 0.0012], ["N", 0.1668, 0.6695, 0.0134], ["N", 0.3349, 0.0037, 0.0144], ["N", 0.1668, 0.1701, 0.013], ["N", 0.3305, 0.5011, 0.013], ["N", 0.5016, 0.8349, 0.0133], ["N", 0.5016, 0.337, 0.0137], ["N", 0.6689, 0.669, 0.0144], ["N", 0.8312, 0.0024, 0.0143], ["N", 0.6679, 0.1707, 0.0151], ["N", 0.8371, 0.5036, 0.0146], ["N", 0.0021, 0.8377, 0.0136], ["N", 0.9984, 0.336, 0.0139], ["Ga", 0.1666, 0.6671, 0.0554], ["Ga", 0.3333, 0.0007, 0.0558], ["Ga", 0.1671, 0.1676, 0.0552], ["Ga", 0.3323, 0.4997, 0.0554], ["Ga", 0.5004, 0.8333, 0.0555], ["Ga", 0.5002, 0.3333, 0.0555], ["Ga", 0.6671, 0.667, 0.0561], ["Ga", 0.8329, 0.0002, 0.0559], ["Ga", 0.6671, 0.1674, 0.0564], ["Ga", 0.834, 0.5002, 0.056], ["Ga", 0.0009, 0.8342, 0.0556], ["Ga", 0.0001, 0.3339, 0.0556], ["N", 0.0, 0.5, 0.0694], ["N", 0.1667, 0.8333, 0.0694], ["N", 0.0, 0.0, 0.0694], ["N", 0.1667, 0.3333, 0.0694], ["N", 0.3333, 0.6667, 0.0694], ["N", 0.3333, 0.1667, 0.0694], ["N", 0.5, 0.5, 0.0694], ["N", 0.6667, 0.8333, 0.0694], ["N", 0.5, 0.0, 0.0694], ["N", 0.6667, 0.3333, 0.0694], ["N", 0.8333, 0.6667, 0.0694], ["N", 0.8333, 0.1667, 0.0694], ["Ga", 0.0, 0.5, 0.1113], ["Ga", 0.1667, 0.8333, 0.1113], ["Ga", 0.0, 0.0, 0.1113], ["Ga", 0.1667, 0.3333, 0.1113], ["Ga", 0.3333, 0.6667, 0.1113], ["Ga", 0.3333, 0.1667, 0.1113], ["Ga", 0.5, 0.5, 0.1113], ["Ga", 0.6667, 0.8333, 0.1113], ["Ga", 0.5, 0.0, 0.1113], ["Ga", 0.6667, 0.3333, 0.1113], ["Ga", 0.8333, 0.6667, 0.1113], ["Ga", 0.8333, 0.1667, 0.1113], ["N", 0.1667, 0.6667, 0.125], ["N", 0.3333, 1.0, 0.125], ["N", 0.1667, 0.1667, 0.125], ["N", 0.3333, 0.5, 0.125], ["N", 0.5, 0.8333, 0.125], ["N", 0.5, 0.3333, 0.125], ["N", 0.6667, 0.6667, 0.125], ["N", 0.8333, 1.0, 0.125], ["N", 0.6667, 0.1667, 0.125], ["N", 0.8333, 0.5, 0.125], ["N", 0.0, 0.8333, 0.125], ["N", 1.0, 0.3333, 0.125], ["Ga", 0.1667, 0.6667, 0.1669], ["Ga", 0.3333, 1.0, 0.1669], ["Ga", 0.1667, 0.1667, 0.1669], ["Ga", 0.3333, 0.5, 0.1669], ["Ga", 0.5, 0.8333, 0.1669], ["Ga", 0.5, 0.3333, 0.1669], ["Ga", 0.6667, 0.6667, 0.1669], ["Ga", 0.8333, 1.0, 0.1669], ["Ga", 0.6667, 0.1667, 0.1669], ["Ga", 0.8333, 0.5, 0.1669], ["Ga", 0.0, 0.8333, 0.1669], ["Ga", 1.0, 0.3333, 0.1669], ["N", 0.0, 0.5, 0.1806], ["N", 0.1667, 0.8333, 0.1806], ["N", 0.0, 0.0, 0.1806], ["N", 0.1667, 0.3333, 0.1806], ["N", 0.3333, 0.6667, 0.1806], ["N", 0.3333, 0.1667, 0.1806], ["N", 0.5, 0.5, 0.1806], ["N", 0.6667, 0.8333, 0.1806], ["N", 0.5, 0.0, 0.1806], ["N", 0.6667, 0.3333, 0.1806], ["N", 0.8333, 0.6667, 0.1806], ["N", 0.8333, 0.1667, 0.1806], ["Ga", 0.0, 0.5, 0.2226], ["Ga", 0.1667, 0.8333, 0.2226], ["Ga", 0.0, 0.0, 0.2226], ["Ga", 0.1667, 0.3333, 0.2226], ["Ga", 0.3333, 0.6667, 0.2226], ["Ga", 0.3333, 0.1667, 0.2226], ["Ga", 0.5, 0.5, 0.2226], ["Ga", 0.6667, 0.8333, 0.2226], ["Ga", 0.5, 0.0, 0.2226], ["Ga", 0.6667, 0.3333, 0.2226], ["Ga", 0.8333, 0.6667, 0.2226], ["Ga", 0.8333, 0.1667, 0.2226], ["N", 0.1667, 0.6667, 0.2363], ["N", 0.3333, 1.0, 0.2363], ["N", 0.1667, 0.1667, 0.2363], ["N", 0.3333, 0.5, 0.2363], ["N", 0.5, 0.8333, 0.2363], ["N", 0.5, 0.3333, 0.2363], ["N", 0.6667, 0.6667, 0.2363], ["N", 0.8333, 1.0, 0.2363], ["N", 0.6667, 0.1667, 0.2363], ["N", 0.8333, 0.5, 0.2363], ["N", 0.0, 0.8333, 0.2363], ["N", 1.0, 0.3333, 0.2363], ["H", 0.3333, 1.0, 0.2581], ["H", 0.1667, 0.1667, 0.2581], ["H", 0.3333, 0.5, 0.2581], ["H", 0.5, 0.8333, 0.2581], ["H", 0.6667, 0.6667, 0.2581], ["H", 0.6667, 0.1667, 0.2581], ["H", 0.8333, 0.5, 0.2581], ["H", 0.0, 0.8333, 0.2581], ["H", 1.0, 0.3333, 0.2581], ["O", 0.5209, 0.8434, 0.9158], ["O", 0.4946, 0.0039, 0.6443], ["Ga", 0.3395, 0.1023, 0.8848], ["O", 0.6023, 0.672, 0.6926], ["Zr", 0.2155, 0.3486, 0.8797], ["N", 0.6802, 0.3489, 0.9599], ["O", 0.5259, 0.8111, 0.8093], ["Ga", 0.8328, 0.161, 0.8675], ["O", 0.6754, 0.8049, 0.9607], ["O", 0.5887, 0.6905, 0.8513], ["Zr", 0.411, 0.2881, 0.8227], ["O", 0.2876, 0.5904, 0.7991], ["O", 0.6614, 0.688, 0.9111], ["Zr", 0.7226, 0.8628, 0.8238], ["Zr", 0.8437, 0.8207, 0.9369], ["Ga", 0.7266, 0.9988, 0.734], ["O", 0.829, 0.1339, 0.6418], ["O", 0.0635, 0.3279, 0.9085], ["O", 0.8926, 0.0054, 0.8003], ["Ga", 0.0293, 0.0108, 0.873], ["O", 0.9371, 0.8583, 0.6884], ["Ga", 0.0351, 0.1649, 0.8184], ["O", 0.1639, 0.1685, 0.6809], ["O", 0.9266, 0.4896, 0.7987], ["O", 0.8916, 0.7021, 0.9069], ["O", 0.7628, 0.8623, 0.7449], ["O", 0.7939, 0.1527, 0.9071], ["Zr", 0.6264, 0.3551, 0.7142], ["O", 0.0787, 0.57, 0.7552], ["O", 0.501, 0.504, 0.9608], ["O", 0.9684, 0.0039, 0.9617], ["O", 0.3513, 0.1867, 0.9602], ["O", 0.1929, 0.5255, 0.8609], ["O", 0.4746, 0.3047, 0.6894], ["Ga", 0.0475, 0.2157, 0.7236], ["O", 0.5237, 0.197, 0.7432], ["O", 0.6888, 0.3482, 0.6402], ["O", 0.2928, 0.8332, 0.7761], ["O", 0.7281, 0.2138, 0.789], ["O", 0.7453, 0.5166, 0.8566], ["Zr", 0.1561, 0.4868, 0.6704], ["O", 0.1972, 0.1546, 0.8191], ["Ga", 0.7555, 0.8322, 0.6816], ["Ga", 0.1387, 0.0249, 0.7051], ["O", 0.1485, 0.3267, 0.639], ["O", 0.3361, 0.6746, 0.9595], ["O", 0.3601, 0.4284, 0.847], ["Ga", 0.5201, 0.9296, 0.881], ["N", 0.461, 0.046, 0.9043], ["Zr", 0.9388, 0.9038, 0.7641], ["N", 0.1735, 0.9613, 0.8659], ["Ga", 0.7596, 0.3637, 0.8139], ["O", 0.5895, 0.4903, 0.7359], ["Ga", 0.4795, 0.6302, 0.6588], ["Ga", 0.2345, 0.423, 0.779], ["O", 0.1196, 0.7185, 0.8311], ["Ga", 0.84, 0.5003, 0.6533], ["Zr", 0.862, 0.5292, 0.9311], ["Zr", 0.9397, 0.3571, 0.766], ["O", 0.3426, 0.1706, 0.6404], ["O", 0.474, 0.4769, 0.6397], ["Ga", 0.333, 0.0147, 0.6583], ["O", 0.0688, 0.8797, 0.7967], ["Ga", 0.6682, 0.3388, 0.8704], ["O", 0.1701, 0.8657, 0.6396], ["Zr", 0.6555, 0.1711, 0.9334], ["O", 0.0005, 0.4956, 0.6413], ["Ga", 0.4645, 0.5468, 0.7167], ["Zr", 0.4237, 0.763, 0.7721], ["Zr", 0.5922, 0.5307, 0.7782], ["Zr", 0.9681, 0.595, 0.7222], ["Ga", 0.0132, 0.1664, 0.6582], ["N", 0.6441, 0.8185, 0.6455], ["O", 0.3298, 0.5161, 0.9114], ["O", 0.7197, 0.7145, 0.7966], ["Zr", 0.0837, 0.7025, 0.7879], ["O", 0.522, 0.0184, 0.9623], ["O", 0.1221, 0.3324, 0.9598], ["O", 0.139, 0.3785, 0.7452], ["O", 0.061, 0.3146, 0.7978], ["Zr", 0.1507, 0.6767, 0.8702], ["O", 0.9383, 0.9908, 0.9087], ["Ga", 0.3457, 0.3195, 0.6658], ["O", 0.8683, 0.8588, 0.8534], ["O", 0.8538, 0.6723, 0.9616], ["O", 0.3721, 0.7886, 0.8603], ["N", 0.3342, 0.4781, 0.687], ["O", 0.7175, 0.9784, 0.6941], ["O", 0.8723, 0.1727, 0.7424], ["O", 0.9872, 0.9983, 0.6382], ["O", 0.4466, 0.6126, 0.752], ["O", 0.2576, 0.9678, 0.6939], ["O", 0.8667, 0.6738, 0.6389], ["O", 0.9631, 0.7325, 0.7518], ["Zr", 0.4963, 0.6669, 0.9334], ["O", 0.565, 0.959, 0.755], ["Ga", 0.655, 0.9934, 0.6567], ["O", 0.8224, 0.4045, 0.7384], ["Zr", 0.5258, 0.1043, 0.7768], ["N", 0.0092, 0.1717, 0.8586], ["O", 0.6777, 0.9866, 0.8573], ["O", 0.3873, 0.4078, 0.7896], ["O", 0.2601, 0.2127, 0.8961], ["O", 0.3858, 0.0877, 0.8094], ["Zr", 0.3542, 0.8799, 0.9367], ["Ga", 0.0031, 0.8482, 0.6525], ["Ga", 0.5094, 0.3452, 0.9537], ["O", 0.1082, 0.601, 0.6955], ["O", 0.6995, 0.3554, 0.9085], ["O", 0.7744, 0.2827, 0.8499], ["O", 0.9997, 0.527, 0.9028], ["O", 0.2358, 0.7169, 0.9114], ["N", 0.6061, 0.3838, 0.8026], ["N", 0.0699, 0.0651, 0.7379], ["Ga", 0.1958, 0.9781, 0.8248], ["O", 0.3201, 0.6373, 0.6423], ["O", 0.4811, 0.2487, 0.8613], ["Zr", 0.1499, 0.5143, 0.9305], ["O", 0.8069, 0.5109, 0.6917], ["Zr", 0.9639, 0.1625, 0.9357], ["Zr", 0.7473, 0.6771, 0.8729], ["Zr", 0.3839, 0.6304, 0.8385], ["O", 0.2026, 0.8586, 0.9612], ["O", 0.0021, 0.5139, 0.9593], ["O", 0.8158, 0.1674, 0.961], ["O", 0.0149, 0.2844, 0.6891]]}, "structure_after_r2scan": {"lattice_angstrom": [[9.567, 5.524, 0.0], [-9.567, 5.524, 0.0], [0.0, 0.0, 46.678]], "sites_fractional": [["Ga", 0.0008, 0.4975, 0.6013], ["Ga", 0.1673, 0.8343, 0.5999], ["Ga", 0.9988, 0.0026, 0.5982], ["Ga", 0.167, 0.3343, 0.5995], ["Ga", 0.3322, 0.6634, 0.6027], ["Ga", 0.3353, 0.1679, 0.6006], ["Ga", 0.498, 0.4936, 0.6005], ["Ga", 0.6679, 0.8297, 0.6041], ["Ga", 0.4993, 0.999, 0.6021], ["Ga", 0.6673, 0.3325, 0.602], ["Ga", 0.8348, 0.6653, 0.599], ["Ga", 0.8326, 0.1638, 0.6019], ["N", 0.1676, 0.6666, 0.5881], ["N", 0.3356, 0.0, 0.5874], ["N", 0.1689, 0.1678, 0.5866], ["N", 0.3336, 0.5001, 0.5867], ["N", 0.4998, 0.8316, 0.5891], ["N", 0.5019, 0.3312, 0.5866], ["N", 0.6661, 0.6645, 0.5881], ["N", 0.8286, 0.9963, 0.5869], ["N", 0.666, 0.1638, 0.5883], ["N", 0.8358, 0.4992, 0.5868], ["N", 0.001, 0.8348, 0.5865], ["N", 0.9969, 0.3302, 0.5871], ["Ga", 0.1671, 0.6663, 0.5459], ["Ga", 0.3344, 0.0004, 0.5455], ["Ga", 0.1676, 0.1673, 0.5451], ["Ga", 0.3335, 0.5005, 0.5454], ["Ga", 0.5001, 0.8331, 0.5467], ["Ga", 0.5008, 0.3334, 0.5454], ["Ga", 0.6663, 0.667, 0.5459], ["Ga", 0.8315, 0.9992, 0.5455], ["Ga", 0.6666, 0.1663, 0.5462], ["Ga", 0.8336, 0.4994, 0.5454], ["Ga", 0.0002, 0.8334, 0.5449], ["Ga", 0.9989, 0.3326, 0.5455], ["N", 0.0, 0.5, 0.5317], ["N", 0.1667, 0.8333, 0.5317], ["N", 0.0, 0.0, 0.5317], ["N", 0.1667, 0.3333, 0.5317], ["N", 0.3333, 0.6667, 0.5317], ["N", 0.3333, 0.1667, 0.5317], ["N", 0.5, 0.5, 0.5317], ["N", 0.6667, 0.8333, 0.5317], ["N", 0.5, 0.0, 0.5317], ["N", 0.6667, 0.3333, 0.5317], ["N", 0.8333, 0.6667, 0.5317], ["N", 0.8333, 0.1667, 0.5317], ["Ga", 0.0, 0.5, 0.4898], ["Ga", 0.1667, 0.8333, 0.4898], ["Ga", 0.0, 0.0, 0.4898], ["Ga", 0.1667, 0.3333, 0.4898], ["Ga", 0.3333, 0.6667, 0.4898], ["Ga", 0.3333, 0.1667, 0.4898], ["Ga", 0.5, 0.5, 0.4898], ["Ga", 0.6667, 0.8333, 0.4898], ["Ga", 0.5, 0.0, 0.4898], ["Ga", 0.6667, 0.3333, 0.4898], ["Ga", 0.8333, 0.6667, 0.4898], ["Ga", 0.8333, 0.1667, 0.4898], ["N", 0.1667, 0.6667, 0.4761], ["N", 0.3333, 1.0, 0.4761], ["N", 0.1667, 0.1667, 0.4761], ["N", 0.3333, 0.5, 0.4761], ["N", 0.5, 0.8333, 0.4761], ["N", 0.5, 0.3333, 0.4761], ["N", 0.6667, 0.6667, 0.4761], ["N", 0.8333, 1.0, 0.4761], ["N", 0.6667, 0.1667, 0.4761], ["N", 0.8333, 0.5, 0.4761], ["N", 0.0, 0.8333, 0.4761], ["N", 1.0, 0.3333, 0.4761], ["Ga", 0.1667, 0.6667, 0.4342], ["Ga", 0.3333, 1.0, 0.4342], ["Ga", 0.1667, 0.1667, 0.4342], ["Ga", 0.3333, 0.5, 0.4342], ["Ga", 0.5, 0.8333, 0.4342], ["Ga", 0.5, 0.3333, 0.4342], ["Ga", 0.6667, 0.6667, 0.4342], ["Ga", 0.8333, 1.0, 0.4342], ["Ga", 0.6667, 0.1667, 0.4342], ["Ga", 0.8333, 0.5, 0.4342], ["Ga", 0.0, 0.8333, 0.4342], ["Ga", 1.0, 0.3333, 0.4342], ["N", 0.0, 0.5, 0.4205], ["N", 0.1667, 0.8333, 0.4205], ["N", 0.0, 0.0, 0.4205], ["N", 0.1667, 0.3333, 0.4205], ["N", 0.3333, 0.6667, 0.4205], ["N", 0.3333, 0.1667, 0.4205], ["N", 0.5, 0.5, 0.4205], ["N", 0.6667, 0.8333, 0.4205], ["N", 0.5, 0.0, 0.4205], ["N", 0.6667, 0.3333, 0.4205], ["N", 0.8333, 0.6667, 0.4205], ["N", 0.8333, 0.1667, 0.4205], ["Ga", 0.0, 0.5, 0.3785], ["Ga", 0.1667, 0.8333, 0.3785], ["Ga", 0.0, 0.0, 0.3785], ["Ga", 0.1667, 0.3333, 0.3785], ["Ga", 0.3333, 0.6667, 0.3785], ["Ga", 0.3333, 0.1667, 0.3785], ["Ga", 0.5, 0.5, 0.3785], ["Ga", 0.6667, 0.8333, 0.3785], ["Ga", 0.5, 0.0, 0.3785], ["Ga", 0.6667, 0.3333, 0.3785], ["Ga", 0.8333, 0.6667, 0.3785], ["Ga", 0.8333, 0.1667, 0.3785], ["N", 0.1667, 0.6667, 0.3648], ["N", 0.3333, 1.0, 0.3648], ["N", 0.1667, 0.1667, 0.3648], ["N", 0.3333, 0.5, 0.3648], ["N", 0.5, 0.8333, 0.3648], ["N", 0.5, 0.3333, 0.3648], ["N", 0.6667, 0.6667, 0.3648], ["N", 0.8333, 1.0, 0.3648], ["N", 0.6667, 0.1667, 0.3648], ["N", 0.8333, 0.5, 0.3648], ["N", 0.0, 0.8333, 0.3648], ["N", 1.0, 0.3333, 0.3648], ["H", 0.3333, 1.0, 0.343], ["H", 0.1667, 0.1667, 0.343], ["H", 0.3333, 0.5, 0.343], ["H", 0.5, 0.8333, 0.343], ["H", 0.6667, 0.6667, 0.343], ["H", 0.6667, 0.1667, 0.343], ["H", 0.8333, 0.5, 0.343], ["H", 0.0, 0.8333, 0.343], ["H", 1.0, 0.3333, 0.343], ["Ga", 0.0001, 0.5012, 0.9999], ["Ga", 0.1686, 0.8368, 0.9994], ["Ga", 0.9975, 0.0012, 0.0005], ["Ga", 0.1615, 0.3323, 0.9985], ["Ga", 0.3318, 0.6679, 0.9998], ["Ga", 0.332, 0.1653, 0.9993], ["Ga", 0.5, 0.5031, 0.0012], ["Ga", 0.6687, 0.8333, 0.9996], ["Ga", 0.5019, 0.0036, 0.0016], ["Ga", 0.6715, 0.3358, 0.0005], ["Ga", 0.8349, 0.6661, 0.0013], ["Ga", 0.8303, 0.1674, 0.0009], ["N", 0.1664, 0.668, 0.0134], ["N", 0.3345, 0.002, 0.0143], ["N", 0.1658, 0.1681, 0.0129], ["N", 0.33, 0.4995, 0.0128], ["N", 0.5009, 0.8332, 0.0131], ["N", 0.5011, 0.3355, 0.0137], ["N", 0.6681, 0.6673, 0.0142], ["N", 0.8304, 0.0007, 0.0141], ["N", 0.667, 0.1687, 0.0149], ["N", 0.8364, 0.5019, 0.0145], ["N", 0.0015, 0.8359, 0.0135], ["N", 0.9976, 0.3343, 0.0139], ["Ga", 0.1665, 0.6669, 0.0553], ["Ga", 0.3333, 0.0005, 0.0557], ["Ga", 0.1669, 0.1673, 0.0551], ["Ga", 0.3323, 0.4996, 0.0552], ["Ga", 0.5003, 0.8332, 0.0553], ["Ga", 0.5001, 0.3333, 0.0554], ["Ga", 0.667, 0.6669, 0.0559], ["Ga", 0.8327, 0.0, 0.0557], ["Ga", 0.6669, 0.1672, 0.0562], ["Ga", 0.8339, 0.5001, 0.0559], ["Ga", 0.0008, 0.834, 0.0554], ["Ga", 0.9998, 0.3337, 0.0555], ["N", 0.0, 0.5, 0.0694], ["N", 0.1667, 0.8333, 0.0694], ["N", 0.0, 0.0, 0.0694], ["N", 0.1667, 0.3333, 0.0694], ["N", 0.3333, 0.6667, 0.0694], ["N", 0.3333, 0.1667, 0.0694], ["N", 0.5, 0.5, 0.0694], ["N", 0.6667, 0.8333, 0.0694], ["N", 0.5, 0.0, 0.0694], ["N", 0.6667, 0.3333, 0.0694], ["N", 0.8333, 0.6667, 0.0694], ["N", 0.8333, 0.1667, 0.0694], ["Ga", 0.0, 0.5, 0.1113], ["Ga", 0.1667, 0.8333, 0.1113], ["Ga", 0.0, 0.0, 0.1113], ["Ga", 0.1667, 0.3333, 0.1113], ["Ga", 0.3333, 0.6667, 0.1113], ["Ga", 0.3333, 0.1667, 0.1113], ["Ga", 0.5, 0.5, 0.1113], ["Ga", 0.6667, 0.8333, 0.1113], ["Ga", 0.5, 0.0, 0.1113], ["Ga", 0.6667, 0.3333, 0.1113], ["Ga", 0.8333, 0.6667, 0.1113], ["Ga", 0.8333, 0.1667, 0.1113], ["N", 0.1667, 0.6667, 0.125], ["N", 0.3333, 1.0, 0.125], ["N", 0.1667, 0.1667, 0.125], ["N", 0.3333, 0.5, 0.125], ["N", 0.5, 0.8333, 0.125], ["N", 0.5, 0.3333, 0.125], ["N", 0.6667, 0.6667, 0.125], ["N", 0.8333, 1.0, 0.125], ["N", 0.6667, 0.1667, 0.125], ["N", 0.8333, 0.5, 0.125], ["N", 0.0, 0.8333, 0.125], ["N", 1.0, 0.3333, 0.125], ["Ga", 0.1667, 0.6667, 0.1669], ["Ga", 0.3333, 1.0, 0.1669], ["Ga", 0.1667, 0.1667, 0.1669], ["Ga", 0.3333, 0.5, 0.1669], ["Ga", 0.5, 0.8333, 0.1669], ["Ga", 0.5, 0.3333, 0.1669], ["Ga", 0.6667, 0.6667, 0.1669], ["Ga", 0.8333, 1.0, 0.1669], ["Ga", 0.6667, 0.1667, 0.1669], ["Ga", 0.8333, 0.5, 0.1669], ["Ga", 0.0, 0.8333, 0.1669], ["Ga", 1.0, 0.3333, 0.1669], ["N", 0.0, 0.5, 0.1806], ["N", 0.1667, 0.8333, 0.1806], ["N", 0.0, 0.0, 0.1806], ["N", 0.1667, 0.3333, 0.1806], ["N", 0.3333, 0.6667, 0.1806], ["N", 0.3333, 0.1667, 0.1806], ["N", 0.5, 0.5, 0.1806], ["N", 0.6667, 0.8333, 0.1806], ["N", 0.5, 0.0, 0.1806], ["N", 0.6667, 0.3333, 0.1806], ["N", 0.8333, 0.6667, 0.1806], ["N", 0.8333, 0.1667, 0.1806], ["Ga", 0.0, 0.5, 0.2226], ["Ga", 0.1667, 0.8333, 0.2226], ["Ga", 0.0, 0.0, 0.2226], ["Ga", 0.1667, 0.3333, 0.2226], ["Ga", 0.3333, 0.6667, 0.2226], ["Ga", 0.3333, 0.1667, 0.2226], ["Ga", 0.5, 0.5, 0.2226], ["Ga", 0.6667, 0.8333, 0.2226], ["Ga", 0.5, 0.0, 0.2226], ["Ga", 0.6667, 0.3333, 0.2226], ["Ga", 0.8333, 0.6667, 0.2226], ["Ga", 0.8333, 0.1667, 0.2226], ["N", 0.1667, 0.6667, 0.2363], ["N", 0.3333, 1.0, 0.2363], ["N", 0.1667, 0.1667, 0.2363], ["N", 0.3333, 0.5, 0.2363], ["N", 0.5, 0.8333, 0.2363], ["N", 0.5, 0.3333, 0.2363], ["N", 0.6667, 0.6667, 0.2363], ["N", 0.8333, 1.0, 0.2363], ["N", 0.6667, 0.1667, 0.2363], ["N", 0.8333, 0.5, 0.2363], ["N", 0.0, 0.8333, 0.2363], ["N", 1.0, 0.3333, 0.2363], ["H", 0.3333, 1.0, 0.2581], ["H", 0.1667, 0.1667, 0.2581], ["H", 0.3333, 0.5, 0.2581], ["H", 0.5, 0.8333, 0.2581], ["H", 0.6667, 0.6667, 0.2581], ["H", 0.6667, 0.1667, 0.2581], ["H", 0.8333, 0.5, 0.2581], ["H", 0.0, 0.8333, 0.2581], ["H", 1.0, 0.3333, 0.2581], ["O", 0.5153, 0.8365, 0.9154], ["O", 0.4956, 0.0031, 0.6442], ["Ga", 0.3407, 0.1013, 0.8843], ["O", 0.6058, 0.6693, 0.6922], ["Zr", 0.2153, 0.3431, 0.8797], ["N", 0.6775, 0.3438, 0.9596], ["O", 0.5252, 0.8028, 0.8094], ["Ga", 0.832, 0.1553, 0.8674], ["O", 0.673, 0.8014, 0.9604], ["O", 0.5891, 0.6819, 0.8507], ["Zr", 0.4095, 0.2851, 0.8219], ["O", 0.2864, 0.5865, 0.7994], ["O", 0.6585, 0.6844, 0.9103], ["Zr", 0.7224, 0.858, 0.8234], ["Zr", 0.8405, 0.8145, 0.9364], ["Ga", 0.725, 0.9967, 0.7346], ["O", 0.8299, 0.1336, 0.6418], ["O", 0.062, 0.3212, 0.9085], ["O", 0.89, 0.0026, 0.8002], ["Ga", 0.0249, 0.0035, 0.8725], ["O", 0.939, 0.8623, 0.6882], ["Ga", 0.0325, 0.1612, 0.8184], ["O", 0.1689, 0.1669, 0.6797], ["O", 0.923, 0.4912, 0.7988], ["O", 0.886, 0.6932, 0.9068], ["O", 0.7664, 0.862, 0.7438], ["O", 0.7914, 0.1457, 0.907], ["Zr", 0.6309, 0.3561, 0.7141], ["O", 0.0785, 0.5683, 0.7559], ["O", 0.4996, 0.4994, 0.9605], ["O", 0.9651, 0.9977, 0.9615], ["O", 0.3507, 0.1817, 0.9602], ["O", 0.1905, 0.5177, 0.8604], ["O", 0.479, 0.3025, 0.6889], ["Ga", 0.0449, 0.2146, 0.7245], ["O", 0.532, 0.194, 0.7418], ["O", 0.692, 0.3496, 0.6401], ["O", 0.2892, 0.8287, 0.7765], ["O", 0.7308, 0.2185, 0.789], ["O", 0.7444, 0.5081, 0.8553], ["Zr", 0.1581, 0.4844, 0.6704], ["O", 0.1956, 0.1534, 0.8175], ["Ga", 0.7564, 0.8327, 0.6823], ["Ga", 0.1412, 0.027, 0.7051], ["O", 0.1469, 0.3262, 0.6385], ["O", 0.3335, 0.6699, 0.9593], ["O", 0.3582, 0.4225, 0.8468], ["Ga", 0.5181, 0.9242, 0.8806], ["N", 0.4604, 0.0415, 0.9038], ["Zr", 0.9404, 0.9023, 0.7637], ["N", 0.1745, 0.9647, 0.8652], ["Ga", 0.7569, 0.3676, 0.8146], ["O", 0.5886, 0.4877, 0.7357], ["Ga", 0.4825, 0.6294, 0.6587], ["Ga", 0.2287, 0.4176, 0.78], ["O", 0.12, 0.7177, 0.8316], ["Ga", 0.8429, 0.5014, 0.6535], ["Zr", 0.8592, 0.5227, 0.9313], ["Zr", 0.9356, 0.3554, 0.7667], ["O", 0.3472, 0.1712, 0.6399], ["O", 0.4761, 0.4767, 0.6393], ["Ga", 0.3353, 0.0161, 0.6584], ["O", 0.0658, 0.877, 0.7969], ["Ga", 0.6665, 0.331, 0.8704], ["O", 0.1716, 0.8687, 0.6394], ["Zr", 0.6533, 0.1652, 0.9333], ["O", 0.0028, 0.4965, 0.6413], ["Ga", 0.4672, 0.5466, 0.7165], ["Zr", 0.4199, 0.7593, 0.7723], ["Zr", 0.5891, 0.5328, 0.7775], ["Zr", 0.9735, 0.5954, 0.7223], ["Ga", 0.0168, 0.1657, 0.6582], ["N", 0.6464, 0.8185, 0.6454], ["O", 0.3273, 0.5128, 0.9111], ["O", 0.7237, 0.7145, 0.7958], ["Zr", 0.0812, 0.7007, 0.7885], ["O", 0.5185, 0.0124, 0.9619], ["O", 0.1197, 0.3273, 0.9599], ["O", 0.1366, 0.3763, 0.746], ["O", 0.0557, 0.3125, 0.7986], ["Zr", 0.1477, 0.6662, 0.8699], ["O", 0.9367, 0.9847, 0.9085], ["Ga", 0.3512, 0.3199, 0.666], ["O", 0.867, 0.8504, 0.8531], ["O", 0.8511, 0.6673, 0.9615], ["O", 0.3703, 0.7809, 0.8603], ["N", 0.3377, 0.477, 0.6866], ["O", 0.7146, 0.977, 0.6944], ["O", 0.8696, 0.1719, 0.7424], ["O", 0.9885, 0.999, 0.6378], ["O", 0.452, 0.6172, 0.7514], ["O", 0.2578, 0.9669, 0.6938], ["O", 0.8703, 0.6748, 0.6386], ["O", 0.9667, 0.7343, 0.7511], ["Zr", 0.4946, 0.6619, 0.9332], ["O", 0.5659, 0.9569, 0.7563], ["Ga", 0.6566, 0.9925, 0.6567], ["O", 0.8251, 0.4052, 0.7381], ["Zr", 0.5296, 0.1066, 0.7767], ["N", 0.0082, 0.1656, 0.8587], ["O", 0.6768, 0.9803, 0.8571], ["O", 0.3852, 0.407, 0.7892], ["O", 0.2706, 0.2175, 0.8967], ["O", 0.3847, 0.087, 0.808], ["Zr", 0.3503, 0.8739, 0.9362], ["Ga", 0.0043, 0.8496, 0.6526], ["Ga", 0.5074, 0.3401, 0.953], ["O", 0.1134, 0.599, 0.6958], ["O", 0.6952, 0.3493, 0.9084], ["O", 0.7728, 0.2757, 0.8497], ["O", 0.9952, 0.5174, 0.903], ["O", 0.2292, 0.7105, 0.9114], ["N", 0.6026, 0.3812, 0.8008], ["N", 0.0714, 0.0659, 0.7377], ["Ga", 0.1958, 0.9778, 0.8244], ["O", 0.3219, 0.6349, 0.6421], ["O", 0.4813, 0.2433, 0.8601], ["Zr", 0.1472, 0.5072, 0.9304], ["O", 0.8129, 0.5127, 0.6917], ["Zr", 0.9617, 0.1568, 0.9355], ["Zr", 0.7454, 0.6685, 0.8723], ["Zr", 0.3851, 0.6251, 0.8383], ["O", 0.1999, 0.8538, 0.961], ["O", 0.0003, 0.5087, 0.9594], ["O", 0.8145, 0.1635, 0.9608], ["O", 0.0175, 0.2816, 0.6892]]}, "definitions": "The barrier for holes is the channel's valence edge less the insulator's, and that for electrons is the insulator's conduction edge less the channel's. By our own rule, the glass's valence edge passes over one filled level for every 20 anions, which in oxides usually puts it 0.2 to 0.7 eV under the highest, and with nitrogen can put it further. Its conduction edge passes over up to as many empty levels that are spread over fewer than ten atoms.", "run_times": ["r²SCAN and HSE06 on the channel's crystal (4 atoms): 11 s on 16 vCPUs (Intel Xeon).", "melt, quench and vibrations of the glass with PET-MAD, 6 runs (112 atoms): 2,279 to 2,436 s each on 4 vCPUs (AMD EPYC).", "r²SCAN relaxation of the glass in the DFT code, 6 runs (112 atoms): 218 to 1,374 s each on 16 vCPUs (AMD EPYC, Intel Xeon).", "levels of the glass in the DFT code, once with HSE06 and twice with dielectric-dependent PBE0, 6 runs (112 atoms): 276 to 1,089 s each on 16 vCPUs (AMD EPYC, Intel Xeon).", "melt and quench of the insulator on the channel with PET-MAD, 10 runs (294 atoms): 595 to 1,706 s each on 16 vCPUs (AMD EPYC, Intel Xeon).", "r²SCAN relaxation of the stack in the DFT code, 10 runs (384 atoms): 383 to 721 s each on 16 vCPUs (AMD EPYC, Intel Xeon)."]}